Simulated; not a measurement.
{"series": "ZrO2 with 2n Sc on cation sites and n anion vacancies, in a cell of 32 formula units, as a (001) film at 0% strain", "what_changes": "the number n", "about": "These values are gathered from the members' own records, and the series may have further members that aren't given here. A pair of members is compared in the methods that have both. The methods disagree on it if two put it in opposite orders, each by more than any stated margin, and it's otherwise too close to tell if one is within that margin. Signs are counted likewise. A percentage is null where the mean size is within the margin. Agreement between methods doesn't show that they're right.", "quantities": [{"quantity": "the monoclinic (P2₁/c) phase's energy over that of the polar phase in the film's named orientation, in meV per formula unit", "methods_and_checks": ["DFT, from structures that the learned potential PET-MAD proposed. Each semilocal functional has its own relaxations, and any other method is a single point on those of r²SCAN+rVV10. A film is a bulk cell, strained from its own composition's stress-free polar phase. This phase takes its lowest orientation on that plane in r²SCAN+rVV10, while the polar one that it's set against isn't turned. The other methods mostly keep that orientation, which needn't be their lowest. The nearest checks against measurements follow, for r²SCAN+rVV10. The tetragonal phase's energy over the monoclinic's at 0 K, against the heats of that change in hot HfO2 and ZrO2: 28% too high on 2 values (mark 30%); the change is 98% off. This missed our marks. Whether the dopants with which one lab found a high remanent polarisation (Y, La, Sr, Ba, Nd, Sm and Er) favour polar over monoclinic HfO2, at 6.25%, more than those with a low one (Al, Ga, In, Mg, Co and Ni): 42 of 42 pairs go the right way. This met our marks. The order within either group wasn't tested. Which way HfO2's phases move with more Y, Sr, Ba, Mg or Ce, against experiment: 5 of 6 go the right way. This met our marks. The wrong one is Mg's."], "members": [{"member": "n = 0 (Zr32O64)", "r²SCAN+rVV10": -30.3, "r²SCAN": -43.7, "PBEsol": -47.5, "LDA": -35.6, "HSE06": -52.7, "RPA@r²SCAN": -34.1}, {"member": "n = 1 (Zr30Sc2O63)", "r²SCAN+rVV10": -29.8, "r²SCAN": -42.9, "PBEsol": -46.0, "LDA": -34.3, "HSE06": -53.2}, {"member": "n = 2 (Zr28Sc4O62)", "r²SCAN": -35.6, "PBEsol": -37.0, "LDA": -21.1, "HSE06": -46.5}]}, {"quantity": "the tetragonal (P4₂/nmc) phase's energy over that of the polar phase in the film's named orientation, in meV per formula unit", "methods_and_checks": ["DFT, from structures that the learned potential PET-MAD proposed. Each semilocal functional has its own relaxations, and any other method is a single point on those of r²SCAN+rVV10. A film is a bulk cell, strained from its own composition's stress-free polar phase. This phase takes its lowest orientation on that plane in r²SCAN+rVV10, while the polar one that it's set against isn't turned. The other methods mostly keep that orientation, which needn't be their lowest. The nearest checks against measurements follow, for r²SCAN+rVV10. The tetragonal phase's energy over the monoclinic's at 0 K, against the heats of that change in hot HfO2 and ZrO2: 28% too high on 2 values (mark 30%); the change is 98% off. This missed our marks. Whether the dopants with which one lab found a high remanent polarisation (Y, La, Sr, Ba, Nd, Sm and Er) favour polar over monoclinic HfO2, at 6.25%, more than those with a low one (Al, Ga, In, Mg, Co and Ni): 42 of 42 pairs go the right way. This met our marks. The order within either group wasn't tested. Which way HfO2's phases move with more Y, Sr, Ba, Mg or Ce, against experiment: 5 of 6 go the right way. This met our marks. The wrong one is Mg's."], "members": [{"member": "n = 0 (Zr32O64)", "r²SCAN+rVV10": 32.5, "r²SCAN": 34.5, "PBEsol": 32.9, "LDA": 22.7, "HSE06": 37.0, "RPA@r²SCAN": 35.2}, {"member": "n = 1 (Zr30Sc2O63)", "r²SCAN+rVV10": 17.9, "r²SCAN": 22.1, "PBEsol": 19.3, "LDA": 6.2, "HSE06": 24.7}, {"member": "n = 2 (Zr28Sc4O62)", "r²SCAN": -2.0, "PBEsol": -5.4, "LDA": -21.5, "HSE06": -0.3}]}, {"quantity": "the best-oriented polar phase's energy over that of the polar phase in the film's named orientation, in meV per formula unit", "methods_and_checks": ["DFT, from structures that the learned potential PET-MAD proposed. Each semilocal functional has its own relaxations, and any other method is a single point on those of r²SCAN+rVV10. A film is a bulk cell, strained from its own composition's stress-free polar phase. This phase takes its lowest orientation on that plane in r²SCAN+rVV10, while the polar one that it's set against isn't turned. The other methods mostly keep that orientation, which needn't be their lowest. The nearest checks against measurements follow, for r²SCAN+rVV10. The tetragonal phase's energy over the monoclinic's at 0 K, against the heats of that change in hot HfO2 and ZrO2: 28% too high on 2 values (mark 30%); the change is 98% off. This missed our marks. Whether the dopants with which one lab found a high remanent polarisation (Y, La, Sr, Ba, Nd, Sm and Er) favour polar over monoclinic HfO2, at 6.25%, more than those with a low one (Al, Ga, In, Mg, Co and Ni): 42 of 42 pairs go the right way. This met our marks. The order within either group wasn't tested. Which way HfO2's phases move with more Y, Sr, Ba, Mg or Ce, against experiment: 5 of 6 go the right way. This met our marks. The wrong one is Mg's."], "members": [{"member": "n = 0 (Zr32O64)", "r²SCAN+rVV10": 0.0, "r²SCAN": 0.0, "PBEsol": 0.0, "LDA": 0.0, "HSE06": 0.0, "RPA@r²SCAN": 0.0}, {"member": "n = 1 (Zr30Sc2O63)", "r²SCAN+rVV10": 0.0, "r²SCAN": 0.0, "PBEsol": 0.0, "LDA": 0.0, "HSE06": 0.0}, {"member": "n = 2 (Zr28Sc4O62)", "r²SCAN+rVV10": 0.0, "r²SCAN": 0.0, "PBEsol": 0.0, "LDA": 0.0, "HSE06": 0.0}], "agreement": {"margin": 2.0, "all methods": {"on_each_member's_sign": {"agree": 0, "disagree": 0, "too_close_to_tell": 3}, "on_each_pair's_order": {"agree": 0, "disagree": 0, "too_close_to_tell": 3}}, "r²SCAN against r²SCAN+rVV10": {"on_each_member's_sign": {"agree": 0, "disagree": 0, "too_close_to_tell": 3}, "on_each_pair's_order": {"agree": 0, "disagree": 0, "too_close_to_tell": 3}, "mean_difference": 0.0, "mean_absolute_difference_as_percent_of_the_mean_size": null, "mean_absolute_difference_in_changes_between_members_as_percent_of_their_mean_size": null}, "PBEsol against r²SCAN+rVV10": {"on_each_member's_sign": {"agree": 0, "disagree": 0, "too_close_to_tell": 3}, "on_each_pair's_order": {"agree": 0, "disagree": 0, "too_close_to_tell": 3}, "mean_difference": 0.0, "mean_absolute_difference_as_percent_of_the_mean_size": null, "mean_absolute_difference_in_changes_between_members_as_percent_of_their_mean_size": null}, "LDA against r²SCAN+rVV10": {"on_each_member's_sign": {"agree": 0, "disagree": 0, "too_close_to_tell": 3}, "on_each_pair's_order": {"agree": 0, "disagree": 0, "too_close_to_tell": 3}, "mean_difference": 0.0, "mean_absolute_difference_as_percent_of_the_mean_size": null, "mean_absolute_difference_in_changes_between_members_as_percent_of_their_mean_size": null}, "HSE06 against r²SCAN+rVV10": {"on_each_member's_sign": {"agree": 0, "disagree": 0, "too_close_to_tell": 3}, "on_each_pair's_order": {"agree": 0, "disagree": 0, "too_close_to_tell": 3}, "mean_difference": 0.0, "mean_absolute_difference_as_percent_of_the_mean_size": null, "mean_absolute_difference_in_changes_between_members_as_percent_of_their_mean_size": null}}}, {"quantity": "the polar phase's gap, in eV", "methods_and_checks": ["DFT, from structures that the learned potential PET-MAD proposed. Each semilocal functional has its own relaxations, and any other method is a single point on those of r²SCAN+rVV10. A film is a bulk cell, strained from its own composition's stress-free polar phase. The gap counts a defect's level. The nearest checks against measurements follow. The HSE06 gap, against a film of Hf0.5Zr0.5O2: 6% too high on 1 value (mark 10%). This met our marks."], "members": [{"member": "n = 0 (Zr32O64)", "r²SCAN+rVV10": 4.4, "r²SCAN": 4.4, "PBEsol": 3.87, "LDA": 3.9, "HSE06": 5.52, "G₀W₀@r²SCAN": 5.76}, {"member": "n = 1 (Zr30Sc2O63)", "r²SCAN+rVV10": 3.79, "r²SCAN": 3.86, "PBEsol": 3.4, "LDA": 3.37, "HSE06": 4.92}, {"member": "n = 2 (Zr28Sc4O62)", "r²SCAN+rVV10": 4.05, "r²SCAN": 4.08, "PBEsol": 3.6, "LDA": 3.67, "HSE06": 5.18}], "agreement": {"margin": 0.03, "all methods": {"on_each_member's_sign": {"agree": 3, "disagree": 0}, "on_each_pair's_order": {"agree": 3, "disagree": 0}}, "r²SCAN against r²SCAN+rVV10": {"on_each_member's_sign": {"agree": 3, "disagree": 0}, "on_each_pair's_order": {"agree": 3, "disagree": 0}, "mean_difference": 0.0333, "mean_absolute_difference_as_percent_of_the_mean_size": 0.8, "mean_absolute_difference_in_changes_between_members_as_percent_of_their_mean_size": 11.5}, "PBEsol against r²SCAN+rVV10": {"on_each_member's_sign": {"agree": 3, "disagree": 0}, "on_each_pair's_order": {"agree": 3, "disagree": 0}, "mean_difference": -0.457, "mean_absolute_difference_as_percent_of_the_mean_size": 11.2, "mean_absolute_difference_in_changes_between_members_as_percent_of_their_mean_size": 23.0}, "LDA against r²SCAN+rVV10": {"on_each_member's_sign": {"agree": 3, "disagree": 0}, "on_each_pair's_order": {"agree": 3, "disagree": 0}, "mean_difference": -0.433, "mean_absolute_difference_as_percent_of_the_mean_size": 10.6, "mean_absolute_difference_in_changes_between_members_as_percent_of_their_mean_size": 19.7}, "HSE06 against r²SCAN+rVV10": {"on_each_member's_sign": {"agree": 3, "disagree": 0}, "on_each_pair's_order": {"agree": 3, "disagree": 0}, "mean_difference": 1.13, "mean_absolute_difference_as_percent_of_the_mean_size": 27.6, "mean_absolute_difference_in_changes_between_members_as_percent_of_their_mean_size": 1.6}}}, {"quantity": "the barrier to uniform reversal by the tetragonal structure, in meV per formula unit", "methods_and_checks": ["DFT, from structures that the learned potential PET-MAD proposed. Each semilocal functional has its own relaxations, and any other method is a single point on those of r²SCAN+rVV10. A film is a bulk cell, strained from its own composition's stress-free polar phase. A barrier is its top over the starting state, so it leaves out the larger climb from any lower structure on the way. Barriers have no measured values. The nearest checks against measurements follow, for r²SCAN+rVV10. The steepest slope of a uniform reversal's energy against its polarisation, on the route where it's least, against the coercive fields along c of (111) HfO2 films with Ce, Y or Zr: 7.7 times as large on 5 values (mark 50%). This missed our marks. Films switch by nuclei and moving walls."], "members": [{"member": "n = 0 (Zr32O64)", "r²SCAN+rVV10": 44.1, "r²SCAN": 42.4, "PBEsol": 43.7, "LDA": 42.1, "HSE06": 42.5, "RPA@r²SCAN": 48.1}, {"member": "n = 1 (Zr30Sc2O63)", "r²SCAN+rVV10": 31.9, "r²SCAN": 32.2, "PBEsol": 32.1, "LDA": 28.2, "HSE06": 32.1}, {"member": "n = 2 (Zr28Sc4O62)", "note": "Its own record lists a doubt. In LDA, the reversed state of the route by the tetragonal structure relaxed to a structure nearer to the tetragonal phase.", "r²SCAN+rVV10": 12.0, "r²SCAN": 14.5, "PBEsol": 12.3, "HSE06": 13.7}], "agreement": {"margin": 2.0, "all methods": {"on_each_member's_sign": {"agree": 3, "disagree": 0}, "on_each_pair's_order": {"agree": 3, "disagree": 0}}, "r²SCAN against r²SCAN+rVV10": {"on_each_member's_sign": {"agree": 3, "disagree": 0}, "on_each_pair's_order": {"agree": 3, "disagree": 0}, "mean_difference": 0.367, "mean_absolute_difference_as_percent_of_the_mean_size": 5.1, "mean_absolute_difference_in_changes_between_members_as_percent_of_their_mean_size": 13.1}, "PBEsol against r²SCAN+rVV10": {"on_each_member's_sign": {"agree": 3, "disagree": 0}, "on_each_pair's_order": {"agree": 3, "disagree": 0}, "mean_difference": 0.0333, "mean_absolute_difference_as_percent_of_the_mean_size": 1.0, "mean_absolute_difference_in_changes_between_members_as_percent_of_their_mean_size": 2.2}, "HSE06 against r²SCAN+rVV10": {"on_each_member's_sign": {"agree": 3, "disagree": 0}, "on_each_pair's_order": {"agree": 3, "disagree": 0}, "mean_difference": 0.1, "mean_absolute_difference_as_percent_of_the_mean_size": 4.0, "mean_absolute_difference_in_changes_between_members_as_percent_of_their_mean_size": 10.3}, "LDA against r²SCAN+rVV10": {"on_each_member's_sign": {"agree": 2, "disagree": 0}, "on_each_pair's_order": {"agree": 1, "disagree": 0}, "mean_difference": -2.85, "mean_absolute_difference_as_percent_of_the_mean_size": 7.5, "mean_absolute_difference_in_changes_between_members_as_percent_of_their_mean_size": 13.9}}}, {"quantity": "the barrier to uniform reversal across the cation planes, in meV per formula unit", "methods_and_checks": ["DFT, from structures that the learned potential PET-MAD proposed. Each semilocal functional has its own relaxations, and any other method is a single point on those of r²SCAN+rVV10. A film is a bulk cell, strained from its own composition's stress-free polar phase. A barrier is its top over the starting state, so it leaves out the larger climb from any lower structure on the way. Barriers have no measured values. The nearest checks against measurements follow, for r²SCAN+rVV10. The steepest slope of a uniform reversal's energy against its polarisation, on the route where it's least, against the coercive fields along c of (111) HfO2 films with Ce, Y or Zr: 7.7 times as large on 5 values (mark 50%). This missed our marks. Films switch by nuclei and moving walls."], "members": [{"member": "n = 0 (Zr32O64)", "r²SCAN+rVV10": 131.6, "r²SCAN": 145.5, "PBEsol": 137.2, "LDA": 133.0, "HSE06": 166.8, "RPA@r²SCAN": 146.4}, {"member": "n = 1 (Zr30Sc2O63)", "r²SCAN+rVV10": 134.9, "r²SCAN": 145.8, "PBEsol": 137.5, "LDA": 135.8, "HSE06": 165.2}, {"member": "n = 2 (Zr28Sc4O62)", "note": "Its own record lists a doubt. In LDA, the reversed state of the route across the cation planes relaxed to a structure nearer to the tetragonal phase.", "r²SCAN+rVV10": 169.0, "r²SCAN": 174.8, "PBEsol": 167.0, "HSE06": 192.5}], "agreement": {"margin": 2.0, "all methods": {"on_each_member's_sign": {"agree": 3, "disagree": 0}, "on_each_pair's_order": {"agree": 2, "disagree": 0, "too_close_to_tell": 1}}, "r²SCAN against r²SCAN+rVV10": {"on_each_member's_sign": {"agree": 3, "disagree": 0}, "on_each_pair's_order": {"agree": 2, "disagree": 0, "too_close_to_tell": 1}, "mean_difference": 10.2, "mean_absolute_difference_as_percent_of_the_mean_size": 7.0}, "PBEsol against r²SCAN+rVV10": {"on_each_member's_sign": {"agree": 3, "disagree": 0}, "on_each_pair's_order": {"agree": 2, "disagree": 0, "too_close_to_tell": 1}, "mean_difference": 2.07, "mean_absolute_difference_as_percent_of_the_mean_size": 2.3, "mean_absolute_difference_in_changes_between_members_as_percent_of_their_mean_size": 20.3}, "HSE06 against r²SCAN+rVV10": {"on_each_member's_sign": {"agree": 3, "disagree": 0}, "on_each_pair's_order": {"agree": 2, "disagree": 0, "too_close_to_tell": 1}, "mean_difference": 29.7, "mean_absolute_difference_as_percent_of_the_mean_size": 20.4, "mean_absolute_difference_in_changes_between_members_as_percent_of_their_mean_size": 31.3}, "LDA against r²SCAN+rVV10": {"on_each_member's_sign": {"agree": 2, "disagree": 0}, "on_each_pair's_order": {"agree": 1, "disagree": 0}, "mean_difference": 1.15, "mean_absolute_difference_as_percent_of_the_mean_size": 0.9, "mean_absolute_difference_in_changes_between_members_as_percent_of_their_mean_size": 15.2}}}, {"quantity": "the barrier on the lowest free path found, in meV per formula unit", "methods_and_checks": ["DFT, from structures that the learned potential PET-MAD proposed. Each semilocal functional has its own relaxations, and any other method is a single point on those of r²SCAN+rVV10. A film is a bulk cell, strained from its own composition's stress-free polar phase. A barrier is its top over the starting state, so it leaves out the larger climb from any lower structure on the way. On a free path the rows of atoms needn't reverse in step, so its barrier depends on the cell's size. The main method is r²SCAN+rVV10. The other methods have only the saddle that is highest in the main one. Barriers have no measured values. The nearest checks against measurements follow, for r²SCAN+rVV10. The steepest slope of a uniform reversal's energy against its polarisation, on the route where it's least, against the coercive fields along c of (111) HfO2 films with Ce, Y or Zr: 7.7 times as large on 5 values (mark 50%). This missed our marks. Films switch by nuclei and moving walls."], "members": [{"member": "n = 0 (Zr32O64)", "r²SCAN+rVV10": 33.6, "r²SCAN": 34.6, "PBEsol": 30.7, "LDA": 32.9, "HSE06": 37.9}, {"member": "n = 1 (Zr30Sc2O63)", "note": "Its own record lists a doubt. In PET-MAD the free path passes through a structure 39 meV per formula unit below both polar states. The barrier that is given counts from the start, and the climb out of that structure is larger.", "r²SCAN+rVV10": 30.1, "r²SCAN": 30.3, "PBEsol": 27.6, "LDA": 30.3, "HSE06": 32.5}, {"member": "n = 2 (Zr28Sc4O62)", "note": "Not every route had a reversed state to search towards.", "r²SCAN+rVV10": 10.3, "r²SCAN": 12.5, "PBEsol": 10.4, "LDA": 5.5, "HSE06": 12.6}], "agreement": {"margin": 2.0, "all methods": {"on_each_member's_sign": {"agree": 3, "disagree": 0}, "on_each_pair's_order": {"agree": 3, "disagree": 0}}, "r²SCAN against r²SCAN+rVV10": {"on_each_member's_sign": {"agree": 3, "disagree": 0}, "on_each_pair's_order": {"agree": 3, "disagree": 0}, "mean_difference": 1.13, "mean_absolute_difference_as_percent_of_the_mean_size": 4.6, "mean_absolute_difference_in_changes_between_members_as_percent_of_their_mean_size": 8.6}, "PBEsol against r²SCAN+rVV10": {"on_each_member's_sign": {"agree": 3, "disagree": 0}, "on_each_pair's_order": {"agree": 3, "disagree": 0}, "mean_difference": -1.77, "mean_absolute_difference_as_percent_of_the_mean_size": 7.4, "mean_absolute_difference_in_changes_between_members_as_percent_of_their_mean_size": 12.9}, "LDA against r²SCAN+rVV10": {"on_each_member's_sign": {"agree": 3, "disagree": 0}, "on_each_pair's_order": {"agree": 3, "disagree": 0}, "mean_difference": -1.77, "mean_absolute_difference_as_percent_of_the_mean_size": 7.7, "mean_absolute_difference_in_changes_between_members_as_percent_of_their_mean_size": 21.5}, "HSE06 against r²SCAN+rVV10": {"on_each_member's_sign": {"agree": 3, "disagree": 0}, "on_each_pair's_order": {"agree": 3, "disagree": 0}, "mean_difference": 3.0, "mean_absolute_difference_as_percent_of_the_mean_size": 12.2, "mean_absolute_difference_in_changes_between_members_as_percent_of_their_mean_size": 8.6}}}, {"quantity": "the polarisation that reverses by the tetragonal structure, in μC/cm²", "methods_and_checks": ["DFT, from structures that the learned potential PET-MAD proposed. Each semilocal functional has its own relaxations, and any other method is a single point on those of r²SCAN+rVV10. A film is a bulk cell, strained from its own composition's stress-free polar phase. The nearest checks against measurements follow, for r²SCAN+rVV10. The polarisation by the tetragonal route, against spontaneous ones inferred from Y-doped HfO2 films: 12% off on 3 values (mark 20%). This met our marks. That polarisation, against √3 times the remanent one of (111) HfO2 films with Ce, Y or Zr: 2.1 times as large on 5 values (mark 20%); the changes are 46% off; 2 of 2 go the right way. This missed our marks. A remanent value counts only the part of a film that is polar and switches."], "members": [{"member": "n = 0 (Zr32O64)", "r²SCAN+rVV10": 53.7, "r²SCAN": 51.7, "PBEsol": 54.5, "LDA": 56.4}, {"member": "n = 1 (Zr30Sc2O63)", "r²SCAN+rVV10": 49.6, "r²SCAN": 47.8, "PBEsol": 50.3, "LDA": 52.0}, {"member": "n = 2 (Zr28Sc4O62)", "note": "Its own record lists a doubt. In LDA, the reversed state of the route by the tetragonal structure relaxed to a structure nearer to the tetragonal phase.", "r²SCAN+rVV10": 40.1, "r²SCAN": 39.4, "PBEsol": 41.2}], "agreement": {"margin": 0.3, "all methods": {"on_each_member's_sign": {"agree": 3, "disagree": 0}, "on_each_pair's_order": {"agree": 3, "disagree": 0}}, "r²SCAN against r²SCAN+rVV10": {"on_each_member's_sign": {"agree": 3, "disagree": 0}, "on_each_pair's_order": {"agree": 3, "disagree": 0}, "mean_difference": -1.5, "mean_absolute_difference_as_percent_of_the_mean_size": 3.1, "mean_absolute_difference_in_changes_between_members_as_percent_of_their_mean_size": 9.6}, "PBEsol against r²SCAN+rVV10": {"on_each_member's_sign": {"agree": 3, "disagree": 0}, "on_each_pair's_order": {"agree": 3, "disagree": 0}, "mean_difference": 0.867, "mean_absolute_difference_as_percent_of_the_mean_size": 1.8, "mean_absolute_difference_in_changes_between_members_as_percent_of_their_mean_size": 2.9}, "LDA against r²SCAN+rVV10": {"on_each_member's_sign": {"agree": 2, "disagree": 0}, "on_each_pair's_order": {"agree": 1, "disagree": 0}, "mean_difference": 2.55, "mean_absolute_difference_as_percent_of_the_mean_size": 4.9, "mean_absolute_difference_in_changes_between_members_as_percent_of_their_mean_size": 7.3}}}, {"quantity": "the polarisation that reverses across the cation planes, in μC/cm²", "methods_and_checks": ["DFT, from structures that the learned potential PET-MAD proposed. Each semilocal functional has its own relaxations, and any other method is a single point on those of r²SCAN+rVV10. A film is a bulk cell, strained from its own composition's stress-free polar phase. The nearest checks against measurements follow, for r²SCAN+rVV10. The polarisation by the tetragonal route, against spontaneous ones inferred from Y-doped HfO2 films: 12% off on 3 values (mark 20%). This met our marks. That polarisation, against √3 times the remanent one of (111) HfO2 films with Ce, Y or Zr: 2.1 times as large on 5 values (mark 20%); the changes are 46% off; 2 of 2 go the right way. This missed our marks. A remanent value counts only the part of a film that is polar and switches."], "members": [{"member": "n = 0 (Zr32O64)", "r²SCAN+rVV10": 66.4, "r²SCAN": 67.8, "PBEsol": 66.2, "LDA": 66.1}, {"member": "n = 1 (Zr30Sc2O63)", "r²SCAN+rVV10": 66.4, "r²SCAN": 67.6, "PBEsol": 66.2, "LDA": 66.4}, {"member": "n = 2 (Zr28Sc4O62)", "note": "Its own record lists a doubt. In LDA, the reversed state of the route across the cation planes relaxed to a structure nearer to the tetragonal phase.", "r²SCAN+rVV10": 74.4, "r²SCAN": 74.5, "PBEsol": 73.8}], "agreement": {"margin": 0.3, "all methods": {"on_each_member's_sign": {"agree": 3, "disagree": 0}, "on_each_pair's_order": {"agree": 2, "disagree": 0, "too_close_to_tell": 1}}, "r²SCAN against r²SCAN+rVV10": {"on_each_member's_sign": {"agree": 3, "disagree": 0}, "on_each_pair's_order": {"agree": 2, "disagree": 0, "too_close_to_tell": 1}, "mean_difference": 0.9, "mean_absolute_difference_as_percent_of_the_mean_size": 1.3, "mean_absolute_difference_in_changes_between_members_as_percent_of_their_mean_size": 16.2}, "PBEsol against r²SCAN+rVV10": {"on_each_member's_sign": {"agree": 3, "disagree": 0}, "on_each_pair's_order": {"agree": 2, "disagree": 0, "too_close_to_tell": 1}, "mean_difference": -0.333, "mean_absolute_difference_as_percent_of_the_mean_size": 0.5, "mean_absolute_difference_in_changes_between_members_as_percent_of_their_mean_size": 5.0}, "LDA against r²SCAN+rVV10": {"on_each_member's_sign": {"agree": 2, "disagree": 0}, "on_each_pair's_order": {"agree": 0, "disagree": 0, "too_close_to_tell": 1}, "mean_difference": -0.15, "mean_absolute_difference_as_percent_of_the_mean_size": 0.2, "mean_absolute_difference_in_changes_between_members_as_percent_of_their_mean_size": null}}}]}